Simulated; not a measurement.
{"formula": "Na2MoBr6", "space_group": "R-3", "property": "relaxed structure and formation energy", "method": {"name": "r²SCAN+U+rVV10 (U = 2.7 eV on Mo)", "program": "dft", "known_error": "On oxides and halides with a U in our tests, it missed measured formation enthalpies by 0.03 eV per atom and volumes by 2% on average. Its competing phases and elements may have used any of our builds. Put on one zero, their energies agreed within 0.13 meV per atom in nine of ten, but about one magnetic run in fifty ended in another state."}, "notes": ["A learned potential took the relaxation's first steps, and DFT finished it. No distortion of lower symmetry was looked for, except any that an order of spins or orbitals brings, so the crystal may be unstable against one.", "The hull is built from a list of measured and predicted phases of these elements, in the same method. Most of those were relaxed by a learned potential and then loosely by DFT, which in a few left the potential's cell as it was.", "The energies of the metals with a U, and of O₂, F₂ and Cl₂, each have a shift that is fitted to measured formation enthalpies.", "The formation energy is relative to bcc Na, Mo's fitted energy and solid Br₂.", "r²SCAN+U+rVV10 can choose the wrong magnetic order, or give one to a crystal that really has none."], "caution": "Some of these results are doubtful; see the notes after them.", "structure": {"cell": {"a": 7.049, "c": 17.986}, "sites": [["Na", "6c", 0, 0, 0.3194], ["Mo", "3a", 0, 0, 0], ["Br", "18f", 0.0255, 0.3078, 0.0833]], "relaxed_in": "r²SCAN+U+rVV10 (U = 2.7 eV on Mo)", "before_relaxation": {"source": "a calculated one, made by putting other elements into a structure from the Materials Project or the Crystallography Open Database and relaxing it with the learned potential PET-OMat", "space_group": "R-3", "cell": {"a": 7.26, "c": 20.334}, "sites": [["Na", "6c", 0, 0, 0.331], ["Mo", "3a", 0, 0, 0], ["Br", "18f", 0.0058, 0.2903, 0.0736]]}}, "values": {"formation_energy_eV_per_atom": -1.148, "energy_above_hull_meV_per_atom": 49, "band_gap_eV": 0.75, "gap_is_direct": false, "least_direct_gap_eV": 0.87, "density_g_per_cm3": 4.0, "volume_Å3_per_atom": 28.67, "magnetic_order": "ferromagnetic", "kind_of_order_is_decided_in_this_method": true, "net_moment_μB_per_formula_unit": 2.0, "dimensions_of_bonding": 2, "is_polar": false, "nearest_neighbours_Å": {"Mo–Br": 2.57, "Na–Br": 2.91}, "neighbours": {"Na": "6 Br (3 at 2.91 and 3 at 2.95 Å) [NaBr₆ octahedron, angles 77 to 103°]", "Mo": "6 Br at 2.57 Å [MoBr₆ octahedron]", "Br": "1 Mo at 2.57 Å and 2 Na at 2.91 and 2.95 Å"}, "lowest_mixture_of_other_formulas": [{"formula": "MoBr3", "space_group": "R-3", "share_of_atoms": 0.444, "formation_energy_eV_per_atom": -0.895, "structure_is_by_analogy": true}, {"formula": "NaBr", "space_group": "Fm-3m", "share_of_atoms": 0.444, "formation_energy_eV_per_atom": -1.8, "structure_is_from": "the Materials Project"}, {"formula": "Br2", "share_of_atoms": 0.111}], "energy_above_that_mixture_meV_per_atom": 49}, "notes_on_the_results": {"notes": ["Through its 6 Br, Na shares edges with 3 Na and 3 Mo. Through its 6 Br, Mo shares edges with 6 Na.", "The strongest bonds, judged by their lengths, form layers, and the shortest contact between those is Br–Br at 3.82 Å.", "Another structure of this formula, one from Alexandria in space group P2_1/c, lies 13 meV per atom below the crystal. That structure has a formation energy of −1.162 eV per atom and 27.6 Å³ per atom, and is listed with 18 atoms in its primitive cell. On its own mesh of k-points, that structure's gap is 0.8 eV in r²SCAN+U+rVV10 (a full calculation may find another magnetic order, and a gap that differs by about 1 eV).", "Occupations of the d shells' natural orbitals, out of 1 for each spin, with U = 2.7 eV on Mo: Mo, majority 0.99 × 2, 0.48 × 2, 0.34 and minority 0.40 × 2, 0.17, 0.13 × 2.", "The electrons with a U may settle in several states, and this is the lowest that a search found in this cell.", "The band gap is indirect, from a point near k = (0.02, 0.51, 0.15) to Γ. Both edges of the gap belong to the majority spin. The least direct gap within one spin lies at Γ. Here k is in the reciprocal axes of the conventional cell.", "The gap in r²SCAN+U+rVV10 may be too narrow, but a U on Mo or W can also open a gap in a crystal that is really a metal."]}, "run_times": {"relaxation_and_ground_state": ["The learned potential PET-MAD, first guess at the structure, which DFT may not use (9 atoms): 14 s on 4 vCPUs (AMD EPYC).", "r²SCAN+U+rVV10 single point, 5 runs (9 atoms, spin-polarised): from 9 s (50 k-points) to 12 s (4×4×4 k-mesh, light settings) on 4 vCPUs (Intel Xeon), summing to 51 s.", "r²SCAN+U+rVV10 single point, 11 runs (spin-polarised): from 6 s (9 atoms, 98 k-points, light settings) to 20 s (36 atoms, 16 k-points, light settings) on 16 vCPUs (Intel Xeon), summing to 2.0 min.", "r²SCAN+U+rVV10 search for the lowest filling of the orbitals, 2 runs (9 atoms, 2×2×2 k-mesh, spin-polarised, light settings): 18 to 88 s each on 4 vCPUs (Intel Xeon).", "r²SCAN+U+rVV10 relaxation, 5 runs (spin-polarised): from 9 s (9 atoms, 162 k-points, 2 steps) to 72 s (36 atoms, 64 k-points, 2 steps) on 16 vCPUs (Intel Xeon), summing to 2.3 min.", "r²SCAN+U+rVV10 single point (9 atoms, 4×4×4 k-mesh, light settings): 25 s on 4 vCPUs (Intel Xeon).", "r²SCAN+U+rVV10 single point with band energies, 2 runs (9 atoms, 256 k-points, spin-polarised): 9 s (bands at 22 k-points) and 15 s (bands at 89 k-points) on 16 vCPUs (Intel Xeon).", "Together these used 88 vCPU-minutes."]}}